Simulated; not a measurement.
{"series": "Core levels after adsorption of PCl3 on bare silicides and aluminides", "what_changes": "the compound", "about": "These values are gathered from the members' own records, and the series may have further members that aren't given here. A pair of members is compared in the methods that have both. The methods disagree on it if two put it in opposite orders, each by more than any stated margin, and it's otherwise too close to tell if one is within that margin. Signs are counted likewise. A percentage is null where the mean size is within the margin. Agreement between methods doesn't show that they're right.", "quantities": [{"quantity": "P 2p3/2 binding energy from the Fermi level, in eV", "methods_and_checks": ["Plane-wave PAW DFT in VASP 6.6.1, as the difference of total energies with and without a core hole, corrected on a surface for the hole's periodic images. Each functional takes the same structure, which r²SCAN+rVV10 in our DFT code relaxed, mostly from a learned potential's proposal. Each element's binding energies are tied to one measured line, so the functionals' agreement on their size shows little, and it's their changes between members that test them. The runs have a frozen core, and on our test molecules r²SCAN's 2p shifts of Al, Si, P and S were on average 6 to 7% larger than all-electron PySCF's, by up to 0.6 eV, and some metals' were off by as large a share or more. A small shift whose initial- and final-state parts nearly cancel can be off by a larger one. A member with unlike atoms of an element gives the sort that its note names. Unless the quantity names an element, that atom can be of another element from one member to the next, as the one that binds comes first. Outside metals each face has its own zero, its vacuum level, so a change of binding energy between faces includes that of their potentials, and spectra wouldn't show it as it stands. Members can differ in their site and coverage, and their own records have the known errors."], "members": [{"member": "bare C54-TiSi₂(001)", "note": "2p3/2 of P in PCl3, bonded to 3 Cl, and to Ti of the surface; its sort is unchecked against measurements", "r²SCAN": 131.95, "RPBE": 131.82, "PBEsol": 131.88}, {"member": "bare CoSi₂(111), ending in a Si–Co–Si trilayer", "note": "2p3/2 of P in PCl3, bonded to 3 Cl, and to Co of the surface; its sort is unchecked against measurements", "r²SCAN": 132.28, "RPBE": 132.14, "PBEsol": 132.16}, {"member": "bare NiSi(010), in the setting Pnma, whose b is the shortest axis", "note": "2p3/2 of P in PCl3, bonded to 3 Cl, and to 2 Si of the surface; its sort is unchecked against measurements", "r²SCAN": 130.97, "RPBE": 130.89, "PBEsol": 130.95}, {"member": "bare NiAl(110)", "note": "2p3/2 of P in PCl3, bonded to 3 Cl, and to Ni of the surface; its sort is unchecked against measurements", "r²SCAN": 132.18, "RPBE": 132.03, "PBEsol": 132.05}, {"member": "bare RuAl(110)", "note": "2p3/2 of P in PCl3, bonded to 3 Cl, and to Ru of the surface; its sort is unchecked against measurements", "r²SCAN": 131.55, "RPBE": 131.46, "PBEsol": 131.5}], "agreement": {"margin": 0.1, "all methods": {"on_each_member's_sign": {"agree": 5, "disagree": 0}, "on_each_pair's_order": {"agree": 9, "disagree": 0, "too_close_to_tell": 1}}, "RPBE against r²SCAN": {"on_each_member's_sign": {"agree": 5, "disagree": 0}, "on_each_pair's_order": {"agree": 9, "disagree": 0, "too_close_to_tell": 1}, "mean_difference": -0.118, "mean_absolute_difference_as_percent_of_the_mean_size": 0.1, "mean_absolute_difference_in_changes_between_members_as_percent_of_their_mean_size": 5.8}, "PBEsol against r²SCAN": {"on_each_member's_sign": {"agree": 5, "disagree": 0}, "on_each_pair's_order": {"agree": 9, "disagree": 0, "too_close_to_tell": 1}, "mean_difference": -0.078, "mean_absolute_difference_as_percent_of_the_mean_size": 0.1, "mean_absolute_difference_in_changes_between_members_as_percent_of_their_mean_size": 8.9}}}, {"quantity": "shift from free PCl3's P bonded to 3 Cl, in eV", "methods_and_checks": ["Plane-wave PAW DFT in VASP 6.6.1, as the difference of total energies with and without a core hole, corrected on a surface for the hole's periodic images. Each functional takes the same structure, which r²SCAN+rVV10 in our DFT code relaxed, mostly from a learned potential's proposal. Each element's binding energies are tied to one measured line, so the functionals' agreement on their size shows little, and it's their changes between members that test them. The runs have a frozen core, and on our test molecules r²SCAN's 2p shifts of Al, Si, P and S were on average 6 to 7% larger than all-electron PySCF's, by up to 0.6 eV, and some metals' were off by as large a share or more. A small shift whose initial- and final-state parts nearly cancel can be off by a larger one. A member with unlike atoms of an element gives the sort that its note names. Unless the quantity names an element, that atom can be of another element from one member to the next, as the one that binds comes first. Outside metals each face has its own zero, its vacuum level, so a change of binding energy between faces includes that of their potentials, and spectra wouldn't show it as it stands. Members can differ in their site and coverage, and their own records have the known errors."], "members": [{"member": "bare C54-TiSi₂(001)", "note": "2p3/2 of P in PCl3, bonded to 3 Cl, and to Ti of the surface; counted from free PCl3's P bonded to 3 Cl; its sort is unchecked against measurements", "r²SCAN": -4.15, "RPBE": -4.15, "PBEsol": -4.01}, {"member": "bare CoSi₂(111), ending in a Si–Co–Si trilayer", "note": "2p3/2 of P in PCl3, bonded to 3 Cl, and to Co of the surface; counted from free PCl3's P bonded to 3 Cl; its sort is unchecked against measurements", "r²SCAN": -2.29, "RPBE": -2.43, "PBEsol": -2.37}, {"member": "bare NiSi(010), in the setting Pnma, whose b is the shortest axis", "note": "2p3/2 of P in PCl3, bonded to 3 Cl, and to 2 Si of the surface; counted from free PCl3's P bonded to 3 Cl; its sort is unchecked against measurements", "r²SCAN": -4.17, "RPBE": -4.2, "PBEsol": -4.05}, {"member": "bare NiAl(110)", "note": "2p3/2 of P in PCl3, bonded to 3 Cl, and to Ni of the surface; counted from free PCl3's P bonded to 3 Cl; its sort is unchecked against measurements", "r²SCAN": -2.86, "RPBE": -2.99, "PBEsol": -2.87}, {"member": "bare RuAl(110)", "note": "2p3/2 of P in PCl3, bonded to 3 Cl, and to Ru of the surface; counted from free PCl3's P bonded to 3 Cl; its sort is unchecked against measurements", "r²SCAN": -3.56, "RPBE": -3.59, "PBEsol": -3.44}], "agreement": {"margin": 0.1, "all methods": {"on_each_member's_sign": {"agree": 5, "disagree": 0}, "on_each_pair's_order": {"agree": 9, "disagree": 0, "too_close_to_tell": 1}}, "RPBE against r²SCAN": {"on_each_member's_sign": {"agree": 5, "disagree": 0}, "on_each_pair's_order": {"agree": 9, "disagree": 0, "too_close_to_tell": 1}, "mean_difference": -0.066, "mean_absolute_difference_as_percent_of_the_mean_size": 1.9, "mean_absolute_difference_in_changes_between_members_as_percent_of_their_mean_size": 7.5}, "PBEsol against r²SCAN": {"on_each_member's_sign": {"agree": 5, "disagree": 0}, "on_each_pair's_order": {"agree": 9, "disagree": 0, "too_close_to_tell": 1}, "mean_difference": 0.058, "mean_absolute_difference_as_percent_of_the_mean_size": 2.8, "mean_absolute_difference_in_changes_between_members_as_percent_of_their_mean_size": 11.3}}}, {"quantity": "Cl 2p3/2 binding energy from the Fermi level, in eV", "methods_and_checks": ["Plane-wave PAW DFT in VASP 6.6.1, as the difference of total energies with and without a core hole, corrected on a surface for the hole's periodic images. Each functional takes the same structure, which r²SCAN+rVV10 in our DFT code relaxed, mostly from a learned potential's proposal. Each element's binding energies are tied to one measured line, so the functionals' agreement on their size shows little, and it's their changes between members that test them. The runs have a frozen core, and on our test molecules r²SCAN's 2p shifts of Al, Si, P and S were on average 6 to 7% larger than all-electron PySCF's, by up to 0.6 eV, and some metals' were off by as large a share or more. A small shift whose initial- and final-state parts nearly cancel can be off by a larger one. A member with unlike atoms of an element gives the sort that its note names. Unless the quantity names an element, that atom can be of another element from one member to the next, as the one that binds comes first. Outside metals each face has its own zero, its vacuum level, so a change of binding energy between faces includes that of their potentials, and spectra wouldn't show it as it stands. Members can differ in their site and coverage, and their own records have the known errors."], "members": [{"member": "bare C54-TiSi₂(001)", "note": "2p3/2 of Cl in PCl3, bonded to P; its sort is unchecked against measurements", "r²SCAN": 199.27, "RPBE": 199.22, "PBEsol": 199.25}, {"member": "bare CoSi₂(111), ending in a Si–Co–Si trilayer", "note": "2p3/2 of Cl in PCl3, bonded to P; its sort is unchecked against measurements", "r²SCAN": 199.01, "RPBE": 199.0, "PBEsol": 199.03}, {"member": "bare NiSi(010), in the setting Pnma, whose b is the shortest axis", "note": "2p3/2 of Cl in PCl3, bonded to P, and to Ni of the surface; its sort is unchecked against measurements", "r²SCAN": 198.35, "RPBE": 198.39, "PBEsol": 198.44}, {"member": "bare NiAl(110)", "note": "2p3/2 of Cl in PCl3, bonded to P; its sort is unchecked against measurements", "r²SCAN": 199.11, "RPBE": 199.06, "PBEsol": 199.09}, {"member": "bare RuAl(110)", "note": "2p3/2 of Cl in PCl3, bonded to P, and to Ru of the surface; its sort is unchecked against measurements", "r²SCAN": 198.79, "RPBE": 198.81, "PBEsol": 198.87}], "agreement": {"margin": 0.1, "all methods": {"on_each_member's_sign": {"agree": 5, "disagree": 0}, "on_each_pair's_order": {"agree": 9, "disagree": 0, "too_close_to_tell": 1}}, "RPBE against r²SCAN": {"on_each_member's_sign": {"agree": 5, "disagree": 0}, "on_each_pair's_order": {"agree": 9, "disagree": 0, "too_close_to_tell": 1}, "mean_difference": -0.01, "mean_absolute_difference_as_percent_of_the_mean_size": 0.0, "mean_absolute_difference_in_changes_between_members_as_percent_of_their_mean_size": 11.6}, "PBEsol against r²SCAN": {"on_each_member's_sign": {"agree": 5, "disagree": 0}, "on_each_pair's_order": {"agree": 9, "disagree": 0, "too_close_to_tell": 1}, "mean_difference": 0.03, "mean_absolute_difference_as_percent_of_the_mean_size": 0.0, "mean_absolute_difference_in_changes_between_members_as_percent_of_their_mean_size": 14.8}}}, {"quantity": "shift from free PCl3's Cl bonded to P, in eV", "methods_and_checks": ["Plane-wave PAW DFT in VASP 6.6.1, as the difference of total energies with and without a core hole, corrected on a surface for the hole's periodic images. Each functional takes the same structure, which r²SCAN+rVV10 in our DFT code relaxed, mostly from a learned potential's proposal. Each element's binding energies are tied to one measured line, so the functionals' agreement on their size shows little, and it's their changes between members that test them. The runs have a frozen core, and on our test molecules r²SCAN's 2p shifts of Al, Si, P and S were on average 6 to 7% larger than all-electron PySCF's, by up to 0.6 eV, and some metals' were off by as large a share or more. A small shift whose initial- and final-state parts nearly cancel can be off by a larger one. A member with unlike atoms of an element gives the sort that its note names. Unless the quantity names an element, that atom can be of another element from one member to the next, as the one that binds comes first. Outside metals each face has its own zero, its vacuum level, so a change of binding energy between faces includes that of their potentials, and spectra wouldn't show it as it stands. Members can differ in their site and coverage, and their own records have the known errors."], "members": [{"member": "bare C54-TiSi₂(001)", "note": "2p3/2 of Cl in PCl3, bonded to P; counted from free PCl3's Cl bonded to P; its sort is unchecked against measurements", "r²SCAN": -3.36, "RPBE": -3.41, "PBEsol": -3.29}, {"member": "bare CoSi₂(111), ending in a Si–Co–Si trilayer", "note": "2p3/2 of Cl in PCl3, bonded to P; counted from free PCl3's Cl bonded to P; its sort is unchecked against measurements", "r²SCAN": -2.09, "RPBE": -2.24, "PBEsol": -2.15}, {"member": "bare NiSi(010), in the setting Pnma, whose b is the shortest axis", "note": "2p3/2 of Cl in PCl3, bonded to P, and to Ni of the surface; counted from free PCl3's Cl bonded to P; its sort is unchecked against measurements", "r²SCAN": -3.32, "RPBE": -3.37, "PBEsol": -3.22}, {"member": "bare NiAl(110)", "note": "2p3/2 of Cl in PCl3, bonded to P; counted from free PCl3's Cl bonded to P; its sort is unchecked against measurements", "r²SCAN": -2.46, "RPBE": -2.62, "PBEsol": -2.48}, {"member": "bare RuAl(110)", "note": "2p3/2 of Cl in PCl3, bonded to P, and to Ru of the surface; counted from free PCl3's Cl bonded to P; its sort is unchecked against measurements", "r²SCAN": -2.86, "RPBE": -2.9, "PBEsol": -2.72}], "agreement": {"margin": 0.1, "all methods": {"on_each_member's_sign": {"agree": 5, "disagree": 0}, "on_each_pair's_order": {"agree": 9, "disagree": 0, "too_close_to_tell": 1}}, "RPBE against r²SCAN": {"on_each_member's_sign": {"agree": 5, "disagree": 0}, "on_each_pair's_order": {"agree": 9, "disagree": 0, "too_close_to_tell": 1}, "mean_difference": -0.09, "mean_absolute_difference_as_percent_of_the_mean_size": 3.2, "mean_absolute_difference_in_changes_between_members_as_percent_of_their_mean_size": 10.0}, "PBEsol against r²SCAN": {"on_each_member's_sign": {"agree": 5, "disagree": 0}, "on_each_pair's_order": {"agree": 9, "disagree": 0, "too_close_to_tell": 1}, "mean_difference": 0.046, "mean_absolute_difference_as_percent_of_the_mean_size": 2.8, "mean_absolute_difference_in_changes_between_members_as_percent_of_their_mean_size": 15.3}}}, {"quantity": "shift from the substrate's own line, of a surface atom that the species has changed, in eV", "methods_and_checks": ["Plane-wave PAW DFT in VASP 6.6.1, as the difference of total energies with and without a core hole, corrected on a surface for the hole's periodic images. Each functional takes the same structure, which r²SCAN+rVV10 in our DFT code relaxed, mostly from a learned potential's proposal. Each element's binding energies are tied to one measured line, so the functionals' agreement on their size shows little, and it's their changes between members that test them. The runs have a frozen core, and on our test molecules r²SCAN's 2p shifts of Al, Si, P and S were on average 6 to 7% larger than all-electron PySCF's, by up to 0.6 eV, and some metals' were off by as large a share or more. A small shift whose initial- and final-state parts nearly cancel can be off by a larger one. A member with unlike atoms of an element gives the sort that its note names. Unless the quantity names an element, that atom can be of another element from one member to the next, as the one that binds comes first. Outside metals each face has its own zero, its vacuum level, so a change of binding energy between faces includes that of their potentials, and spectra wouldn't show it as it stands. Members can differ in their site and coverage, and their own records have the known errors."], "members": [{"member": "bare C54-TiSi₂(001)", "note": "2p3/2 of surface Ti bonded to 8 Si, and to P of the species; its sort is unchecked against measurements", "r²SCAN": 0.05, "RPBE": 0.06, "PBEsol": 0.07}, {"member": "bare CoSi₂(111), ending in a Si–Co–Si trilayer", "note": "2p3/2 of surface Co bonded to 7 Si, and to P of the species; its sort is unchecked against measurements", "r²SCAN": 0.2, "RPBE": 0.16, "PBEsol": 0.17}, {"member": "bare NiSi(010), in the setting Pnma, whose b is the shortest axis", "note": "2p3/2 of surface Ni bonded to 4 Si, and to Cl of the species; its sort is unchecked against measurements", "r²SCAN": -0.79, "RPBE": -0.77, "PBEsol": -0.75}, {"member": "bare NiAl(110)", "note": "2p3/2 of surface Ni bonded to 6 Al and 4 Ni, and to P of the species; its sort is unchecked against measurements", "r²SCAN": 0.48, "RPBE": 0.42, "PBEsol": 0.4}, {"member": "bare RuAl(110)", "note": "3d5/2 of surface Ru bonded to 6 Al and 4 Ru, and to P of the species; its sort is unchecked against measurements", "r²SCAN": 0.45, "RPBE": 0.41, "PBEsol": 0.38}], "agreement": {"margin": 0.1, "all methods": {"on_each_member's_sign": {"agree": 4, "disagree": 0, "too_close_to_tell": 1}, "on_each_pair's_order": {"agree": 8, "disagree": 0, "too_close_to_tell": 2}}, "RPBE against r²SCAN": {"on_each_member's_sign": {"agree": 4, "disagree": 0, "too_close_to_tell": 1}, "on_each_pair's_order": {"agree": 8, "disagree": 0, "too_close_to_tell": 2}, "mean_difference": -0.022, "mean_absolute_difference_as_percent_of_the_mean_size": 8.6, "mean_absolute_difference_in_changes_between_members_as_percent_of_their_mean_size": 7.1}, "PBEsol against r²SCAN": {"on_each_member's_sign": {"agree": 4, "disagree": 0, "too_close_to_tell": 1}, "on_each_pair's_order": {"agree": 8, "disagree": 0, "too_close_to_tell": 2}, "mean_difference": -0.024, "mean_absolute_difference_as_percent_of_the_mean_size": 12.2, "mean_absolute_difference_in_changes_between_members_as_percent_of_their_mean_size": 11.2}}}]}